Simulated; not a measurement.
{"formula": "ZrPdAuZn", "space_group": "F-43m", "property": "orbital make-up of the electronic states", "method": {"name": "r²SCAN, with Löwdin's projections of the states", "program": "our DFT code", "known_error": "In our tests on 61 crystals, our DFT code and VASP agreed within 0.05 eV on a centre and 1 point on a share nine times in ten, but another choice of orbitals often changes a share by 10 to 60% of itself, and typically moves a centre by 0.1 eV, or by 0.3 for an early metal's d and 0.7 for a metal's p."}, "notes": ["Our DFT code projects the states on free atoms' orbitals, made orthogonal by Löwdin's method, and our own script averages over energy, so counts and shares are approximate.", "A shell's centre is the mean energy of the middle 80% of its filled states, over all its element's atoms, and its marks are the means around their 10% and 90% points. Its count includes its share of the bonds, so a formally empty shell has one too.", "In our tests against measurement (in arXiv:1505.05245 and arXiv:2007.11150), r²SCAN put the d states of Zn and Cd 1.6 to 3.2 eV too high.", "Energies are from the Fermi level, and states are counted down to −12 eV, or −17 for Zr 4d and Zn 3d. A shell may have gaps between its marks, so its centre is a mean and needn't be a level. Weight in a distant band can pull a mark far out, and the centre too.", "Densities of states are of both spins, and are converged to about 5%, except beside narrow peaks and in dips. Those at the Fermi level are averaged over about 0.1 eV, so beside a steep edge they take in its tail.", "The rest of the states lies in shells that aren't named, such as most elements' outer s, or in no orbital, as between the atoms. Most metals' empty p shells aren't projected on, so their neighbours' counts and shares take in part of that weight.", "These states are calculated without spin–orbit coupling, which would split Au 5d."], "values": {"filled_shells": {"Zr 4d": {"electrons_per_atom": 3.2, "centre_eV": -2.8, "lower_mark_eV": -6.2, "upper_mark_eV": -0.3}, "Pd 4d": {"electrons_per_atom": 9.3, "centre_eV": -3.34, "lower_mark_eV": -5.0, "upper_mark_eV": -2.1}, "Au 5d": {"electrons_per_atom": 9.6, "centre_eV": -5.42, "lower_mark_eV": -6.5, "upper_mark_eV": -3.9}, "Zn 3d": {"electrons_per_atom": 10.0, "centre_eV": -7.43, "lower_mark_eV": -7.6, "upper_mark_eV": -6.7}}, "states_at_the_fermi_level_per_eV_per_atom": 0.58, "mean_states_per_eV_per_atom_in_ranges_from_the_fermi_level": {"−1.5 to 0 eV": 0.53, "−0.3 to 0 eV": 0.53, "0 to 0.3 eV": 0.62, "0 to 1.5 eV": 0.4}, "shares_at_the_fermi_level_percent": {"Zr 4d": 55, "Pd 4d": 13, "Au 5d": 6, "the rest": 26}, "states_at_the_fermi_level_per_eV_per_atom_of_its_element": {"Zr 4d": 1.29, "Pd 4d": 0.3, "Au 5d": 0.14, "Zn 3d": 0.007}}, "structure": {"cell": {"a": 6.486}, "sites": [["Zr", "4a", 0, 0, 0], ["Pd", "4c", 0.25, 0.25, 0.25], ["Au", "4d", 0.75, 0.75, 0.75], ["Zn", "4b", 0.5, 0.5, 0.5]], "relaxed_in": "r²SCAN", "starting_structure": "a calculated one from the Open Quantum Materials Database"}, "ground_state": {"method": "r²SCAN", "program": "our DFT code", "energy_above_hull_meV_per_atom": 75, "magnetic_order": "none"}, "notes_on_the_results": {"notes": ["Within 1.5 eV of the Fermi level the density of states, per eV and atom and averaged over about 0.1 eV, is highest (0.64) at +0.15 eV. It stays above half of that from −1.58 to +0.58 eV, which reaches beyond those 1.5 eV. Within 1.5 eV of the Fermi level it is lowest (0.25) at +0.90 eV."]}, "run_times": {"this_property": ["Our DFT code, r²SCAN single point with density of states (4 atoms, 10×10×10 k-mesh, 18×18×18 k-mesh for the density of states): 45 s on 4 vCPUs (Intel Xeon)."]}}